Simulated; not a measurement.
{"what": "Modifying a surface, as before an etch: added O, on bare Au(100)", "coverage": "1 O atom in the cell, which is 0.7 per nm², or 1/16 for each (1×1) cell of the unreconstructed face", "series": "The coverage changes, through 1, 4, 8, 12, 16, 24 and 32 in the cell.", "method": "Plane-wave PAW DFT in our DFT code, with a smooth cutoff centred on 570 eV, a Γ-centred 3×3 mesh, a dipole correction, and Gaussian smearing of 0.2 eV, extrapolated to zero. Slabs and gases were relaxed in r²SCAN+rVV10. RPBE and rev-vdW-DF2 are single points on the r²SCAN+rVV10 structures and lattice, and of those only rev-vdW-DF2 has dispersion. The cell keeps the untreated lattice, so a modified layer can be strained. Energies have no zero-point, thermal or spin–orbit terms, and none is a barrier. Each slab's energy had a search for lower electronic states, spin-polarised ones included. Each gas is the lowest of a few shapes, in each functional's own lowest spin, which needn't be the measured ground state.", "starting_surface": "Au₈₀, over 134.5 Å². The slab was cut from the bulk crystal, with 5 atomic layers. The lowest 2 are held at the bulk's places. It lacks any reconstruction that needs a larger cell or another number of atoms, which the real clean face can have.", "search": "Basin hopping with short anneals, on the learned potentials PET-MAD-XS and PET-MAD-S (1.6), which have no spin, tried 5,051 structures, with the added atoms on the surface, in its bonds and beneath it. The lowest structures with other added elements were also tried here, first on a learned potential. The surface's own atoms could move, but none was added or lost. A structure didn't count if a molecule had come off, if two like added atoms had bonded, if one lay among the held atoms, or if it stood over 6 Å above the starting top. DFT calculated 16 of them and relaxed 5, with PET-MAD-S choosing the optimiser's steps. DFT ranked them without spin, apart from the few that had a search for lower states. The lowest in this cell needn't be the real surface's form, nor one that it can reach.", "known_errors": "This kind's check against measurements passed for structures, and missed for energies and levels. In r²SCAN+rVV10, 25 bond lengths of adatoms on metals, Si and Ge were off by a mean 1.3% (0.03 Å), and the commonest site was right in all 30 layers, though for I on Ni(100) the lowest structure was a rebuilt one, and not the measured overlayer. It overbound H, O, Cl and I on metals by a mean 12% of the bond to the free atom (0.41 eV in 14 cases, against a mark of 8%), and by 28% in the four with a halogen. On those 14, rev-vdW-DF2 erred by 12% and RPBE by 5%. They take the lowest calculated coverage, which can be below the measured one. In r²SCAN+rVV10, eight changes of a work function, ionisation energy or electron affinity were off by a mean 38% (0.51 eV, against a mark of 25%), and 11 of 12 measured signs were right. The largest error was 87% (2.6 eV), for O on diamond, where the search found a rebuilt layer that the real surface needn't have. Against nine measured enthalpies of reactions among main-group gases, the bare electronic energies were off by a mean 2% (0.16 eV) in r²SCAN+rVV10, 8% in RPBE, 5% in rev-vdW-DF2 and 2% in HSE06. Against four of tungsten's fluorides, which also lack spin–orbit coupling, r²SCAN+rVV10 overbound by a mean 7% (0.9 eV). Removal energies haven't been checked against measurements, and aren't etch rates. They can jump by several eV between coverages, with how well the hole heals. Of about 1,600 whose remaining atoms another calculation also reached, a fifth were over 10% lower with the rest in its lowest known form. RPBE's removal energies can be far below the others'. In one test each on Si, TiN and HfO₂, relaxing the slabs in RPBE at its own volume raised them by 1, 5 and 19% (up to 0.65 eV), which closed under a fifth of that difference. A second search, twice as hard and from another seed, ended over 0.05 eV a cell above or below the first in 3 of 78 plain overlayers, and in 33 of 76 rebuilt layers. Those 33 differed by a median 3% of the mean reaction energy (0.04 eV), and four by over 10%. On the same structures and one k-point, VASP differed from our DFT code by a mean 0.7% in both 173 reaction energies (0.01 eV) and 100 removal energies (0.03 eV).", "lowest_structure_in_r²SCAN+rVV10": "The added atoms lie on the surface, and break none of its back bonds.", "reaction_energies_eV (negative is downhill)": [{"reaction": "1/2 O₂(g) → O(surface)", "mean_from_the_starting_surface": {"r²SCAN+rVV10": -0.01, "RPBE": 0.43, "rev-vdW-DF2": 0.01}, "methods_on_its_sign": "too near zero to tell"}, {"reaction": "O(g) → O(surface)", "mean_from_the_starting_surface": {"r²SCAN+rVV10": -2.85, "RPBE": -2.46, "rev-vdW-DF2": -3.07}, "methods_on_its_sign": "they agree"}, {"reaction": "H₂O(g) → O(surface) + H₂(g)", "mean_from_the_starting_surface": {"r²SCAN+rVV10": 2.47, "RPBE": 2.79, "rev-vdW-DF2": 2.43}, "methods_on_its_sign": "they agree"}], "taking_off_an_atom": {"about": "The energy to take one atom of the surface into the gas, alone or with ligands from within 5 Å. PET-MAD-S ranked up to 12 unlike atoms that have enough within that reach, mostly with only their own and the nearest others, and DFT relaxed what the easiest of those left behind. That had no further search, so each value is an upper bound on its reaction's energy in this cell. A lone atom was taken from a modified site. Bonds and moves are net changes, since a like atom can drop into the hole. Only these products were tried.", "from_this_surface": [{"leaves_as": "Au(g)", "its_unpaired_electrons_in_r²SCAN+rVV10": 1, "energy_eV": {"r²SCAN+rVV10": 4.07, "RPBE": 2.64, "rev-vdW-DF2": 3.63}, "methods_on_the_sign": "they agree", "bonds_cut": {"Au–Au": 8, "Au–O": 1}, "net_bonds_gained_by_the_rest": {"Au–Au": 1, "Au–O": 1}, "atoms_tried": 2, "largest_move_of_the_rest_Å": 0.74}, {"leaves_as": "AuO(g)", "its_unpaired_electrons_in_r²SCAN+rVV10": 1, "energy_eV": {"r²SCAN+rVV10": 4.45, "RPBE": 2.83, "rev-vdW-DF2": 4.07}, "methods_on_the_sign": "they agree", "bonds_cut": {"Au–Au": 8, "Au–O": 3}, "its_ligands": "It had none of its 1 ligand, and took 1 from other atoms.", "atoms_tried": 7, "largest_move_of_the_rest_Å": 0.43}], "from_the_starting_surface": [{"leaves_as": "Au(g)", "its_unpaired_electrons_in_r²SCAN+rVV10": 1, "energy_eV": {"r²SCAN+rVV10": 4.23, "RPBE": 2.85, "rev-vdW-DF2": 3.81}, "methods_on_the_sign": "they agree", "bonds_cut": {"Au–Au": 8}, "atoms_tried": 1, "largest_move_of_the_rest_Å": 0.12}]}, "the_modified_layer": {"about": "All in r²SCAN+rVV10, as means over each group. For the surface's own atoms, two numbers are the values before and after the modification. Bonds are judged by distance. A back bond joins two of the starting surface's atoms, other than H and terminal groups, and counts as broken once it's 25% longer or another atom has gone into it. ICOHP (more negative for a stronger covalent bond, and not a bond energy) and the bond order ICOBI come from our DFT code's own, still provisional projection, and compare only between bonds of the same elements. Bader's charges are left out where their basins are in doubt. Löwdin's depend on the projection, and show only trends.", "added_atoms": [{"atoms": "1 O, bonded to 3 Au", "height_over_those_Å": 0.91, "Bader_charge_e": -0.83, "Löwdin_charge_e": -0.9, "O–Au": {"length_Å": 2.17, "range_Å": [2.09, 2.21], "ICOHP_eV": -1.98, "ICOBI": 0.3}}], "lowest_and_highest_added_atom_over_the_starting_top_Å": [1.0, 1.0], "mean_distance_to_the_nearest_like_added_atom_Å": {"O": 11.6}, "the_surface's_atoms": [{"atoms": "3 Au, bonded to 1 O of the added atoms", "rise_Å": 0.09, "Bader_charge_e": [-0.05, 0.17], "change_of_Löwdin_charge_e": 0.24, "back_bonds_an_atom": {"before": 8.0, "kept": 8.0}, "kept_back_bonds": {"to": "Au", "length_Å": [2.891, 2.968], "ICOHP_eV": [-0.71, -0.61], "ICOBI": [0.116, 0.1]}}], "broken_back_bonds_in_the_cell": 0}, "levels_eV": {"work_function_before_and_after": {"r²SCAN+rVV10": [5.12, 5.3], "RPBE": [4.85, 5.02], "rev-vdW-DF2": [5.31, 5.47]}, "its_change": {"r²SCAN+rVV10": 0.18, "RPBE": 0.17, "rev-vdW-DF2": 0.16}}, "other_structures": {"others_that_r²SCAN+rVV10_relaxed_to_within_0.01_to_0.2_eV_a_cell": 1, "some_with_other_sites_or_bonds (which needn't be the next lowest)": [{"r²SCAN+rVV10_energy_above_this_one_eV_a_cell": 0.05, "added_atoms": "1 O bonded to 2 Au. Broken bonds of the surface's own: 0."}, {"r²SCAN+rVV10_energy_above_this_one_eV_a_cell": 0.37, "added_atoms": "1 O bonded to 3 Au. Broken bonds of the surface's own: 9. New ones: 7."}]}, "structure": {"about": "Relaxed in r²SCAN+rVV10, in Cartesian Å, and without its 48 deepest atoms.", "cell": [[11.597, 0.0, 0.0], [0.0, 11.597, 0.0], [0.0, 0.0, 28.0]], "added": ["O 0.40 9.10 11.18"], "others": ["Au 1.74 10.44 10.29", "Au 1.24 7.27 10.26", "Au 10.17 9.94 10.26", "Au 9.96 7.06 10.19", "Au 4.53 10.21 10.18", "Au 1.52 1.63 10.18", "Au 4.40 1.50 10.18", "Au 4.33 4.39 10.18", "Au 7.29 1.43 10.18", "Au 1.42 4.45 10.18", "Au 7.35 10.11 10.18", "Au 4.34 7.30 10.18", "Au 7.17 7.22 10.18", "Au 10.20 1.44 10.18", "Au 10.12 4.27 10.18", "Au 7.23 4.33 10.18", "Au 2.85 8.75 8.23", "Au 0.05 11.55 8.23", "Au 8.80 11.52 8.23", "Au 2.83 5.90 8.23", "Au 2.96 0.06 8.17", "Au 5.81 2.91 8.14", "Au 0.01 2.90 8.14", "Au 5.80 8.71 8.14", "Au 8.70 2.85 8.14", "Au 5.75 5.80 8.14", "Au 11.54 5.82 8.13", "Au 5.87 0.02 8.13", "Au 2.92 2.97 8.13", "Au 8.71 8.64 8.13", "Au 8.64 5.74 8.11", "Au 11.59 8.69 8.07"]}, "run_times": ["r²SCAN+rVV10 relaxation of the starting surface in our DFT code, with other functionals' single points (80 atoms): 1,830 s on 16 vCPUs (AMD EPYC).", "r²SCAN+rVV10 relaxations of a gas in our DFT code, with other functionals' single points, 6 runs (1 to 3 atoms): 29 to 971 s each on 8 vCPUs (AMD EPYC, Intel Xeon).", "relaxations with the treatment undone, on the learned potential PET-MAD-S (1.6): 31 s on 32 vCPUs (AMD EPYC 9755).", "r²SCAN+rVV10 relaxations of the surfaces that products leave behind, in our DFT code, with other functionals' single points, 2 runs (79 to 80 atoms): 999 to 3,406 s each on 32 vCPUs (AMD EPYC, Intel Xeon 6975P-C).", "basin hopping on the learned potentials PET-MAD-XS and PET-MAD-S (1.6), 2 runs (81 atoms): 614 to 792 s each on 16 vCPUs (AMD EPYC, Intel Xeon).", "r²SCAN+rVV10 relaxations of a coverage's candidates in our DFT code, with other functionals' single points (81 atoms): 3,739 s on 32 vCPUs (AMD EPYC).", "relaxations with a learned potential, and not DFT, 2 runs (81 atoms): 1 s each on one shared H100."]}